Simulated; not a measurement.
{"formula": "Ba2NpO3N", "space_group": "Immm", "property": "refractive index and optical absorption", "method": {"name": "r²SCAN by independent particles, moved to HSE06's gap, without excitons, local fields, phonons or spin–orbit coupling", "program": "dft", "known_error": "We have no test on magnets, and in our tests on 54 other crystals with direct gaps over 1.2 eV, it missed the refractive index measured below the gap by 3% on average."}, "notes": ["Spin–orbit coupling, which is left out, splits a partly filled f shell, and may change the gap and this spectrum markedly.", "The onsets share the error of HSE06's gap. We have no test on such magnets, and in our tests on four magnetic dioxides of actinides HSE06 missed the measured gap by 0.3 eV on average.", "The remaining notes are on the crystal's structure and ground state.", "A partly filled 5f shell has several states in r²SCAN, and a calculation can end in one that is up to 0.1 eV per atom above the lowest, with another gap and another ranking of the magnetic orders.", "The ground state's moments on neptunium are the spins alone, without the orbital moments that spin–orbit coupling brings. The real moments on neptunium, and their order, may be quite different, or they may vanish.", "r²SCAN puts the filled 5f levels of neptunium too high and the empty ones too low, so the real gap may be much wider than r²SCAN's, as it was by 1.5 to 2 eV in our tests of three dioxides.", "With spin–orbit coupling a gap in r²SCAN is usually too narrow, so it needn't be nearer the real one than the gap without.", "r²SCAN can choose the wrong magnetic order, or give one to a crystal that really has none."], "caution": "Some of these results are doubtful; see the notes after them.", "structure": {"cell": {"a": 4.234, "b": 4.449, "c": 13.597}, "sites": [["Ba", "4i", 0, 0, 0.3526], ["Np", "2a", 0, 0, 0], ["O", "2d", 0.5, 0, 0.5], ["O", "4i", 0, 0, 0.1616], ["N", "2b", 0, 0.5, 0.5]], "relaxed_in": "r²SCAN", "starting_structure": "a calculated one from the Alexandria database"}, "values": {"refractive_index_at_long_wavelengths": 2.13, "electronic_permittivity": 4.52, "refractive_index_at_589_nm": 2.19, "refractive_index_at_589_nm_by_polarisation": {"along a": 2.38, "along b": 2.07, "along c": 2.1}, "birefringence_at_long_wavelengths": 0.274, "birefringence_at_589_nm": 0.308, "abbe_number": 23, "onset_of_direct_absorption_at_1_per_μm_eV": 3.27, "onset_above_band_gap_eV": 0.67, "onset_of_direct_absorption_at_10_per_μm_eV": 4.86, "direct_absorption_at_589_nm_per_μm": 0, "efficiency_of_an_ideal_solar_cell_0.5_μm_thick_by_direct_absorption_percent": 2.0}, "ground_state": {"method": "r²SCAN", "program": "dft", "energy_above_hull_meV_per_atom": 11, "magnetic_order": "antiferromagnetic"}, "notes_on_the_results": {"notes": ["Every transition is moved up by 2.06 eV, which makes the least direct gap 3.02 eV, as in HSE06. The band gap in HSE06 is 2.60 eV, and without phonons nothing is absorbed between the two.", "The transition across r²SCAN's least direct gap is forbidden or nearly so: its Kane energy 2|p|²/m is under 0.01 eV. The first transition at that point whose mean Kane energy is 1 eV or more lies 2.56 eV higher.", "Some polarisation reaches 1 per μm at 3.20 eV, and at 3.80 eV all of them do, a spread of 0.60 eV. By axis, it is first reached at 3.20 eV along a, 3.50 eV along b and 3.55 eV along c. In between, the strongest absorption falls back to 0.57 per μm, at 3.48 eV.", "Up to 10 eV, the mean ε₂, smoothed by 0.1 eV, has peaks of 0.55 at 3.7 eV, 4.7 at 5.6 eV and 6.2 at 7.6 eV.", "Sunlight (AM1.5G) offers 5.1 mA/cm² above the band gap of 2.60 eV, of which a film 500 nm thick on a mirror, with no reflection at its front, absorbs 0.9 by direct transitions. With only the radiative loss of a perfect absorber with that gap, a film's efficiency would be 2.0%. With so indirect a gap a real film also absorbs with a phonon's help, as silicon does, and could be far more efficient. That is as uncertain as the absorption near the edge.", "The shift exceeds the gap that it corrects, so the strength of the absorption near the edge is uncertain. Where that absorption is strong, the index is uncertain too, even at long wavelengths. In a magnet one shift for all transitions is crude, and those within an ion's own shell, which colour many such crystals, are missing. Its magnetic order, with its orbitals, has less symmetry than the given structure, and so adds to any difference between polarisations. Domains, or warmth, would average that part out. With Np, spin–orbit coupling could lower the edge by anything from almost nothing to about 1.2 eV, and no value from this spectrum is corrected for that. If p, d or f levels of Np form a band edge, spin–orbit coupling mixes them, which can brighten a weak or forbidden transition, though not one that parity forbids, and can shrink the spread between polarisations. r²SCAN misplaces the f levels of Np, so the transitions from or to them are unreliable.", "The order of its spins splits polarisations that the given structure makes alike, so the spread of the onsets is unsure, and the birefringence may owe something to that order.", "The remaining notes are on the crystal's structure and ground state.", "In its magnetic order, a distortion shifts atoms by up to 0.04 Å, which is averaged out in the structure that is given."]}, "run_times": {"this_property": ["HSE06 single point with band energies, 2 runs (14 atoms, 36 k-points, bands at 5 k-points, spin-polarised): 2.5 to 5.7 min each on 16 vCPUs (AMD EPYC).", "PBEsol+U single point, 2 runs (14 atoms, 12 k-points, spin-polarised): 6 to 33 s each on 4 vCPUs (AMD EPYC).", "PBEsol+U search for the lowest filling of the orbitals (14 atoms, 12 k-points, spin-polarised, light settings): 2.0 min on 4 vCPUs (Intel Xeon).", "r²SCAN single point with independent-particle optics, 2 runs (14 atoms, 144 k-points, spin-polarised): 19 s (1 k-point for the optics, 64 empty bands) and 18 min (95 empty bands, k·p interpolation between the k-points) on 16 vCPUs.", "Together these used 7.3 vCPU-hours."]}}